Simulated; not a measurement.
{"formula": "CuZn5Ga", "space_group": "C2/c", "property": "orbital make-up of the electronic states", "method": {"name": "r²SCAN, with Löwdin's projections of the states", "program": "our DFT code", "known_error": "In our tests on 61 crystals, our DFT code and VASP agreed within 0.05 eV on a centre and 1 point on a share nine times in ten, but another choice of orbitals often changes a share by 10 to 60% of itself, and typically moves a centre by 0.1 eV, or by 0.3 for an early metal's d and 0.7 for a metal's p."}, "notes": ["Our DFT code projects the states on free atoms' orbitals, made orthogonal by Löwdin's method, and our own script averages over energy, so counts and shares are approximate.", "A shell's centre is the mean energy of the middle 80% of its filled states, over all its element's atoms, and its marks are the means around their 10% and 90% points. Its count includes its share of the bonds, so a formally empty shell has one too.", "In our tests against measurement (in arXiv:1505.05245 and arXiv:2007.11150), r²SCAN put the d states of Zn and Cd 1.6 to 3.2 eV too high.", "Energies are from the Fermi level, and states are counted down to −12 eV, or −17 for Zn 3d, Ga 4s and Ga 4p. A shell may have gaps between its marks, so its centre is a mean and needn't be a level. Weight in a distant band can pull a mark far out, and the centre too.", "Densities of states are of both spins, and are converged to about 5%, except beside narrow peaks and in dips. Those at the Fermi level are averaged over about 0.1 eV, so beside a steep edge they take in its tail."], "caution": "Some of these results are doubtful; see the notes after them.", "structure": {"cell": {"a": 8.93, "b": 9.905, "c": 5.275, "beta": 114.79}, "sites": [["Cu", "4e", 0, 0.4934, 0.25], ["Zn", "4e", 0, 0.2333, 0.25], ["Zn", "8f", 0.2168, 0.3748, 0.6494], ["Zn", "8f", 0.2239, 0.36, 0.134], ["Ga", "4a", 0, 0, 0]], "relaxed_in": "r²SCAN", "starting_structure": "a calculated one from the Alexandria database"}, "values": {"filled_shells": {"Cu 3d": {"electrons_per_atom": 9.8, "centre_eV": -3.46, "lower_mark_eV": -4.4, "upper_mark_eV": -2.6}, "Zn 3d": {"electrons_per_atom": 10.0, "centre_eV": -7.81, "lower_mark_eV": -8.4, "upper_mark_eV": -7.3}, "Ga 4s": {"electrons_per_atom": 1.4, "centre_eV": -6.35, "lower_mark_eV": -10.3, "upper_mark_eV": -1.6}, "Ga 4p": {"electrons_per_atom": 3.0, "centre_eV": -3.89, "lower_mark_eV": -8.6, "upper_mark_eV": -0.7}}, "states_at_the_fermi_level_per_eV_per_atom": 0.21, "mean_states_per_eV_per_atom_in_ranges_from_the_fermi_level": {"−1.5 to 0 eV": 0.29, "−0.3 to 0 eV": 0.24, "0 to 0.3 eV": 0.21, "0 to 1.5 eV": 0.24}, "shares_at_the_fermi_level_percent": {"Ga 4p": 21, "Ga 4s": 4, "Cu 3d": 4, "Zn 3d": 2, "the rest": 69}, "states_at_the_fermi_level_per_eV_per_atom_of_its_element": {"Cu 3d": 0.051, "Zn 3d": 0.006, "Ga 4s": 0.063, "Ga 4p": 0.3}}, "ground_state": {"method": "r²SCAN", "program": "our DFT code", "energy_above_hull_meV_per_atom": 79, "magnetic_order": "none"}, "notes_on_the_results": {"notes": ["Within 1.5 eV of the Fermi level the density of states, per eV and atom and averaged over about 0.1 eV, is highest (0.34) at −1.05 eV. Within 1.5 eV of the Fermi level it is lowest (0.20) at +0.15 eV.", "The rest of the states lies in shells that aren't named, such as most elements' outer s, or in no orbital, as between the atoms. At the Fermi level it is so large that the named shells are a poor description. Most metals' empty p shells aren't projected on, so their neighbours' counts and shares take in part of that weight."]}, "run_times": {"this_property": ["Our DFT code, r²SCAN single point with density of states (14 atoms, 288 k-points, 1,694-point k-mesh for the density of states): 1.8 min on 16 vCPUs (Intel Xeon)."]}}